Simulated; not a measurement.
{"material": "In(101) on N-ended MoN(11−20) (δ-MoN structure)", "family": "metal films on conducting carbides and nitrides", "design": {"metal": "In(101)", "substrate": "MoN(11-20):N"}, "interface": "In(101) on N-ended MoN(11−20) (δ-MoN structure)", "metal_structure": "body-centred tetragonal", "model": "A clean film on a clean face, at 0 K. It is strained to a common cell with at least six of its atoms to a layer, and never to a smaller one or a multiple of that, even where the two lattices match, so it usually meets the face at many different sites. The work of adhesion is the work to part them, or twice the metal's surface energy if that is less. The contact angle follows from it by the Young–Dupré equation.", "method": "r²SCAN+rVV10 with PAW at 450 eV, in the DFT code. The learned potential PET-MAD searched for the face's reconstruction and the film's placing, and DFT relaxed the lowest that it found, with the ceramic's lower half held and the film's outer layers rigid. There is no dipole correction. Each material's crystal and surface energy, and an insulator's band edges, were calculated once beforehand, and aren't among this design's timed runs.", "check_against_measurements": {"summary": "The work of adhesion was compared with published wetting, mostly read at second hand (Samsonov 1980, Xiao 1996, Nicholas 1998, Frage 2002, and others). Nearly all is of liquid drops, whose works were divided by 0.78, the median ratio of the liquids' measured tensions to the calculated surface energies. Only six pairs on these crystals were scored, too few for a verdict. Changes between Ag, Cu, Co and Ni on TiN were 0.89 J/m² off, against 1.68 for predicting none. The one change of substrate was 2.7 J/m² off, against a single doubtful angle for Co on ZrN, so the least change is supported only for a change of metal. On TiN and TiC, Ag, Cu, Co and Sn came out 0.5 to 1.2 J/m² too high. Pairs that reacted in the laboratory or were disputed were left out, though some are allowed here, such as Co on TiC. The angle was not scored, and the height is unchecked. Those six are all on the rock salt structure. Two that were found later, Cu on Mo₂C and Ag on Ti₂SnC, were missed by 0.1 and 0.2 J/m². The second was calculated to wet fully, so its value is just twice silver's surface energy. The other structures are unchecked, as are films of Sb, Bi and compounds.", "properties": {"work of adhesion": {"bar": "missed, with an error in a change of 1.30 J/m² where at most 0.45 was allowed, on 4 independent changes where 8 were needed", "least_change_taken_as_resolved": "1.5 J/m²"}}}, "warnings": ["This face's ending names its highest atoms, or an ionic crystal's highest cation, which needn't make up its whole outer plane."], "work_of_adhesion_J_per_m2": 0.9, "work_to_part_J_per_m2": 0.9, "work_to_part_before_sides_relax_J_per_m2": 1.2, "work_to_part_by_PET_MAD_J_per_m2": 0.61, "given_back_as_sides_relax_J_per_m2": {"film": 0.12, "ceramic": 0.18}, "contact_angle_degrees": 41, "metal_surface_energy_J_per_m2": 0.52, "ceramic_surface_energy_mean_of_both_faces_J_per_m2": 2.89, "first_layer_above_highest_ceramic_atom_angstrom": 1.59, "first_layer_to_nearest_ceramic_atom": {"In–Mo": {"least_angstrom": 3.46, "mean_angstrom": 3.56, "film_atoms": 6, "film_atoms_near_the_least": 6, "near_means_within_angstrom": 0.35}, "In–N": {"least_angstrom": 2.32, "mean_angstrom": 2.71, "film_atoms": 6, "film_atoms_near_the_least": 4, "near_means_within_angstrom": 0.35}}, "in_the_top_angstrom_of_a_cell_of_the_bare_face": "2 N", "area_angstrom2": 55.8, "film_principal_strains": [0.0122, -0.0325], "angle_as_laid_between_film_shortest_in_plane_bond_and_face_shortest_repeat_degrees": 30.4, "k_mesh": [5, 3, 1], "crystals": ["MoN is indexed in P63mc, with a = 5.723 Å, c = 5.630 Å, as DFT relaxed it. It started from the Crystallography Open Database's entry 1532798, which PET-MAD relaxed first."], "structure_relaxed_by_PET_MAD": {"cell_angstrom": [[0.0, -5.63, 0.0], [9.913, 0.0, 0.0], [0.0, 0.0, 29.289]], "elements": ["Mo", "Mo", "N", "N", "N", "N", "Mo", "Mo", "Mo", "N", "N", "N", "Mo", "Mo", "N", "Mo", "Mo", "Mo", "N", "N", "N", "N", "Mo", "Mo", "N", "N", "N", "Mo", "Mo", "Mo", "Mo", "N", "Mo", "Mo", "N", "N", "N", "N", "Mo", "Mo", "N", "N", "Mo", "N", "Mo", "Mo", "Mo", "N", "In", "In", "In", "In", "In", "In", "In", "In", "In", "In", "In", "In", "In", "In", "In", "In", "In", "In", "In", "In", "In", "In", "In", "In"], "positions_angstrom": [[2.393, -2.878, 12.494], [7.481, -0.059, 12.491], [5.943, -1.332, 12.457], [4.027, -4.151, 12.512], [7.254, -4.226, 13.764], [2.09, -1.438, 13.75], [2.484, 0.027, 12.467], [7.413, -2.772, 12.444], [5.098, -2.787, 11.185], [3.285, -1.507, 11.163], [6.622, -4.314, 11.141], [0.916, -4.214, 12.41], [0.014, 0.039, 11.168], [9.898, -2.799, 11.156], [9.047, -1.39, 12.463], [4.83, -5.618, 11.198], [7.356, -2.805, 9.738], [2.56, -5.617, 9.76], [0.779, -1.365, 9.753], [9.132, -4.183, 9.745], [4.126, -4.168, 9.736], [5.796, -1.353, 9.721], [7.503, -5.621, 9.601], [2.41, -2.806, 9.601], [8.261, -1.539, 8.288], [1.652, -4.354, 8.288], [6.608, -4.176, 8.288], [0.136, -2.806, 8.288], [4.957, -0.02, 8.288], [4.957, -2.835, 8.288], [9.777, -5.621, 8.288], [3.305, -1.361, 8.288], [2.448, -2.816, 6.882], [7.464, -0.001, 6.88], [5.84, -1.372, 6.889], [4.072, -4.188, 6.888], [9.051, -4.133, 6.86], [0.861, -1.318, 6.861], [2.514, -5.617, 6.649], [7.398, -2.8, 6.65], [3.426, -1.473, 5.532], [1.543, -4.289, 5.5], [5.072, -2.859, 5.676], [6.487, -4.289, 5.532], [9.75, -0.094, 5.665], [0.164, -2.909, 5.664], [4.842, -0.044, 5.676], [8.369, -1.473, 5.5], [8.739, -4.16, 15.521], [9.882, -6.991, 14.684], [11.832, -4.225, 15.643], [13.521, -7.004, 15.53], [14.955, -4.171, 14.641], [6.698, -6.96, 15.577], [9.166, -7.671, 18.352], [10.8, -4.924, 18.484], [12.417, -7.714, 18.276], [14.146, -4.871, 18.372], [15.773, -7.716, 18.479], [7.473, -4.862, 18.196], [7.536, -8.58, 21.09], [9.188, -5.765, 21.09], [10.84, -8.58, 21.09], [12.493, -5.765, 21.09], [14.145, -8.58, 21.09], [15.797, -5.765, 21.09], [9.349, -3.797, 23.789], [11.001, -6.612, 23.789], [12.653, -3.797, 23.789], [14.305, -6.612, 23.789], [15.958, -3.797, 23.789], [7.697, -6.612, 23.789]]}, "structure_relaxed_by_DFT": {"cell_angstrom": [[0.0, -5.63, 0.0], [9.913, 0.0, 0.0], [0.0, 0.0, 29.289]], "elements": ["Mo", "Mo", "N", "N", "N", "N", "Mo", "Mo", "Mo", "N", "N", "N", "Mo", "Mo", "N", "Mo", "Mo", "Mo", "N", "N", "N", "N", "Mo", "Mo", "N", "N", "N", "Mo", "Mo", "Mo", "Mo", "N", "Mo", "Mo", "N", "N", "N", "N", "Mo", "Mo", "N", "N", "Mo", "N", "Mo", "Mo", "Mo", "N", "In", "In", "In", "In", "In", "In", "In", "In", "In", "In", "In", "In", "In", "In", "In", "In", "In", "In", "In", "In", "In", "In", "In", "In"], "positions_angstrom": [[2.436, -2.895, 12.457], [7.502, -0.057, 12.491], [5.953, -1.317, 12.456], [4.037, -4.176, 12.568], [7.329, -4.238, 13.758], [2.194, -1.472, 13.733], [2.533, 0.004, 12.487], [7.36, -2.788, 12.464], [5.103, -2.766, 11.168], [3.292, -1.507, 11.152], [6.638, -4.332, 11.132], [0.975, -4.245, 12.397], [0.03, 0.014, 11.16], [9.873, -2.792, 11.177], [9.012, -1.419, 12.519], [4.824, -5.586, 11.176], [7.353, -2.812, 9.758], [2.59, -5.623, 9.769], [0.78, -1.362, 9.753], [9.142, -4.177, 9.754], [4.135, -4.16, 9.741], [5.791, -1.354, 9.726], [7.503, -5.621, 9.601], [2.41, -2.806, 9.601], [8.261, -1.539, 8.288], [1.652, -4.354, 8.288], [6.608, -4.176, 8.288], [0.136, -2.806, 8.288], [4.957, -0.02, 8.288], [4.957, -2.835, 8.288], [9.777, -5.621, 8.288], [3.305, -1.361, 8.288], [2.448, -2.816, 6.882], [7.464, -0.001, 6.88], [5.84, -1.372, 6.889], [4.072, -4.188, 6.888], [9.051, -4.133, 6.86], [0.861, -1.318, 6.861], [2.514, -5.617, 6.649], [7.398, -2.8, 6.65], [3.426, -1.473, 5.532], [1.543, -4.289, 5.5], [5.072, -2.859, 5.676], [6.487, -4.289, 5.532], [9.75, -0.094, 5.665], [0.164, -2.909, 5.664], [4.842, -0.044, 5.676], [8.369, -1.473, 5.5], [8.779, -4.16, 15.569], [9.952, -6.997, 14.811], [11.872, -4.208, 15.68], [13.614, -6.984, 15.575], [14.979, -4.154, 14.821], [6.798, -6.957, 15.632], [9.104, -7.622, 18.308], [10.746, -4.888, 18.437], [12.335, -7.67, 18.23], [14.092, -4.816, 18.325], [15.705, -7.689, 18.435], [7.4, -4.835, 18.172], [7.491, -8.624, 21.054], [9.143, -5.809, 21.054], [10.796, -8.624, 21.054], [12.448, -5.809, 21.054], [14.1, -8.624, 21.054], [15.752, -5.809, 21.054], [9.304, -3.841, 23.753], [10.956, -6.656, 23.753], [12.608, -3.841, 23.753], [14.26, -6.656, 23.753], [15.913, -3.841, 23.753], [7.652, -6.656, 23.753]]}, "run_times": ["search of a film's placings with PET-MAD (72 atoms): 60 s on 16 vCPUs (Intel Xeon).", "r²SCAN+rVV10 relaxation of a slab, 5 runs (24 to 72 atoms): 43 to 294 s each on 16 vCPUs (AMD EPYC, Intel Xeon)."]}